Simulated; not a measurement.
{"formula": "RbH2PO4", "space_group": "I-42d", "property": "relaxed structure and ground state", "method": {"name": "PBE+D3", "program": "dft", "in_general": "The crystal is relaxed with density functional theory in a plane-wave PAW code, using PBE+D3, with spin. That is PBE, a GGA functional, with the D3(BJ) correction for dispersion forces. DFT starts from a learned potential's guess (PET-MAD or PET-OMat) where that lies near the starting structure, and from the starting structure too where the guess goes far. A few collinear magnetic orders are tried wherever a moment survives, and the relaxation keeps the starting symmetry unless such an order lowers it. All this is at 0 K, for perfectly ordered crystals, without zero-point energy, spin–orbit coupling or a Hubbard U.", "caveats": ["In the real crystal, the H of each of the shortest hydrogen bonds lies in one of two places at random. Here it lies midway between them."]}, "structure": {"cell": {"a": 7.579, "c": 7.289}, "sites": [["Rb", "4a", 0, 0, 0], ["H", "8d", 0.3627, 0.25, 0.125], ["P", "4b", 0, 0, 0.5], ["O", "16e", 0.091, 0.6423, 0.8718]], "relaxed_in": "PBE+D3", "starting_structure": "a calculated one from the Materials Project", "before_relaxation": {"space_group": "I-42d", "cell": {"a": 7.63, "c": 7.481}, "sites": [["Rb", "4a", 0, 0, 0], ["H", "8d", 0.3651, 0.25, 0.125], ["P", "4b", 0, 0, 0.5], ["O", "16e", 0.0918, 0.6406, 0.8681]]}}, "values": {"volume_Å3_per_atom": 13.08, "density_g_per_cm3": 2.89, "formation_energy_eV_per_atom": -1.877, "band_gap_eV": 5.6, "least_direct_gap_eV": 5.64, "magnetic_order": "none"}, "notes_on_the_results": {"notes": ["Relaxed RbH₂PO₄: space group I-42d, 16 atoms in the primitive cell, 13.08 Å³ per atom, 2.89 g/cm³", "Neighbours: Rb has 8 O (4 at 2.95 and 4 at 3.04 Å). H has 2 O at 1.21 Å (176° apart). P has 4 O at 1.56 Å. O has 1 H at 1.21 Å, 1 P at 1.56 Å and 2 Rb at 2.95 and 3.04 Å.", "Formation energy: −1.877 eV per atom, from bcc Rb (space group Im-3m), H₂ molecules, black P (space group Cmce; measured enthalpies start from red P or else from white P, which lies higher) and O₂ molecules.", "Magnetism: no moments survive from a start with parallel spins.", "Band gap (PBE+D3): 5.60 eV, indirect, from a point near k = (0.31, 0.31, 0) to Γ. The least direct gap is 5.64 eV, at Γ. Here k is in the reciprocal axes of the conventional cell."]}, "run_times": {"this_calculation": ["The learned potential PET-MAD, first guess at the structure, which DFT may not use (16 atoms): 11 s on 4 vCPUs (AMD EPYC).", "PBE+D3 single point, 2 runs (16 atoms): 6 s (192 k-points) and 11 s (45 k-points, spin-polarised) on 4 vCPUs.", "PBE+D3 relaxation (16 atoms, 45 k-points, 6 steps): 22 s on 4 vCPUs (Intel Xeon).", "PBE+D3 single point with band energies, 2 runs (16 atoms, 45 k-points): 6 s (bands at 10 k-points) and 10 s (bands at 36 k-points) on 4 vCPUs (AMD EPYC).", "s-dftd3, D3 dispersion energies at several volumes (16 atoms): 1 s on 4 vCPUs (Intel Xeon).", "Together these used 4.5 vCPU-minutes."]}}